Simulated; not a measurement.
{"formula": "C14H26N2O8", "space_group": "C2", "property": "spin–orbit splittings at the band edges", "method": {"name": "r²SCAN with spin–orbit coupling", "program": "dft", "known_error": "In our tests on 11 semiconductors with no atom heavier than tellurium, r²SCAN's split-off energies were typically 5% under the measured ones (in Carrier and Wei, arXiv:cond-mat/0403409), while its gaps are usually too narrow, and its spin splittings have had only one test against measurement (Sakano et al., arXiv:1205.3005)."}, "notes": ["The bands, and so the gap, were made self-consistent with spin–orbit coupling, with no atom moved.", "Coordinates of k are in the reciprocal axes of the conventional cell.", "The remaining notes are on the crystal's structure and ground state.", "In a crystal of molecules, the gap in r²SCAN+rVV10 was typically 35 to 45% narrower than by G₀W₀ in our tests."], "values": {"r²SCAN_gap_without_the_coupling_eV": 3.32, "r²SCAN_gap_with_the_coupling_eV": 3.32, "valence_top_at": "near k = (0.52, 0.02, −0.1)", "conduction_bottom_at": "zone-boundary point k = (0, 0, 0.5)", "valence_spin_splitting_meV": 1, "conduction_spin_splitting_meV": 0, "conduction_spin_splitting_coefficient_α_eV_Å": "under 0.05"}, "structure": {"cell": {"a": 22.332, "b": 7.022, "c": 5.219, "beta": 90.4}, "sites": [["C", "4c", 0.0086, 0, 0.1227], ["C", "4c", 0.0726, 0.4644, 0.8535], ["C", "4c", 0.072, 0.0198, 0.2002], ["C", "4c", 0.1373, 0.531, 0.8275], ["C", "4c", 0.1454, 0.6452, 0.5823], ["C", "4c", 0.1818, 0.3641, 0.8514], ["C", "4c", 0.2425, 0.432, 0.9514], ["H", "4c", 0.0238, 1.0084, 0.7236], ["H", "4c", 0.0424, 0.5864, 0.8367], ["H", "4c", 0.0647, 0.3979, 1.0397], ["H", "4c", 0.0603, 0.3624, 0.7038], ["H", "4c", 0.1183, 0.7741, 0.5919], ["H", "4c", 0.1475, 0.624, 0.99], ["H", "4c", 0.1309, 0.5637, 0.4142], ["H", "4c", 0.1554, 0.9667, 0.1099], ["H", "4c", 0.1493, 0.2073, 0.5334], ["H", "4c", 0.1648, 0.2626, 0.9914], ["H", "4c", 0.1916, 0.6894, 0.5535], ["H", "4c", 0.2109, 0.3365, 0.4692], ["H", "4c", 0.2148, 0.1361, 0.6494], ["O", "4c", 0.0844, 0.0958, 0.4068], ["O", "4c", 0.1114, 0.9576, 0.0369], ["O", "4c", 0.2166, 0.9607, 0.2103], ["O", "4c", 0.2464, 0.4579, 0.1886], ["N", "4c", 0.1894, 0.2569, 0.608]], "relaxed_in": "r²SCAN+rVV10", "starting_structure": "a measured one from the Crystallography Open Database"}, "ground_state": {"method": "r²SCAN+rVV10", "program": "dft", "energy_above_hull_meV_per_atom": 109, "magnetic_order": "none"}, "notes_on_the_results": {"notes": ["Without the coupling, neither edge is a threefold level that lies clear of the other bands, so no split-off energy is given.", "Spins at the valence edge: the band's two branches lie 1.4 meV apart. The edge lies 0.186 Å⁻¹ from the zone-boundary point k = (1, 0, 0), where time reversal makes them meet, and 27 meV higher than the band there. That is more than the splitting, so the edge has been moved by something else, and no linear coefficient describes it.", "Spins at the conduction edge: the band's two branches lie within 1 meV of each other. Near the zone-boundary point k = (0, 0, 0.5) they have no splitting that is linear in k, or one with a coefficient under 0.05 eV Å.", "The remaining notes are on the crystal's structure and ground state.", "Its volume ends 6% smaller than in the measured structure from which it began. The calculation leaves out thermal and zero-point expansion."]}, "run_times": {"this_property": ["r²SCAN single point, 2 runs (50 atoms): 9 s (25 k-points) and 21 s (96 k-points) on 16 vCPUs.", "r²SCAN single point with band energies, 3 runs (50 atoms, 25 k-points): from 12 s (bands at 55 k-points) to 22 s (bands at 41 k-points) on 16 vCPUs, summing to 49 s.", "r²SCAN+SOC single point with band energies (50 atoms, 25 k-points, with a search for the band edges over many further k-points): 96 s on 16 vCPUs (Intel Xeon).", "Together these used 47 vCPU-minutes."]}}